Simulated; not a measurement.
{"formula": "MgCdZn2S4", "space_group": "I-42m", "property": "Seebeck coefficient against doping and temperature", "of": {"carriers": "electrons"}, "method": {"name": "Boltzmann equation at a constant relaxation time, on r²SCAN's bands with spin–orbit coupling", "program": "The DFT code and BoltzTraP2 26.3.1"}, "notes": ["BoltzTraP2 interpolated the bands from 193 k-points that symmetry leaves distinct, and misses further points near the edges by about 1 meV.", "Each mass is that of one parabolic band with as many electrons and the same conductivity or Seebeck coefficient.", "The values without an axis are for grains of all orientations side by side.", "While one sign of carrier conducts, the coefficient depends on how the relaxation time changes with energy, and not on its length. The second set of values has scattering in proportion to the density of states, which in doped crystals missed measurements by more, nearly always falling short, and sometimes had the wrong sign.", "The highest power factor is sought among the dopings of 10¹⁷ to 10²¹ per cm³ that give the coefficient the carriers' own sign, and leave the Fermi level within 0.5 eV of the gap.", "Doping only moves the Fermi level in the static crystal's bands, which is crude at 10²¹ per cm³. Phonon drag and polarons are left out, and whether the crystal can be so doped or so heated isn't calculated.", "The remaining notes are on the crystal's structure and ground state.", "The gap in r²SCAN is typically 20 to 30% too narrow, by our tests."], "caution": "Some of these results are doubtful; see the notes after them.", "structure": {"cell": {"a": 5.55, "c": 11.262}, "sites": [["Mg", "2a", 0, 0, 0], ["Cd", "2b", 0, 0, 0.5], ["Zn", "4d", 0, 0.5, 0.25], ["S", "8i", 0.2425, 0.2425, 0.1347]], "relaxed_in": "r²SCAN", "starting_structure": "a calculated one from the Alexandria database"}, "values": {"net_doping_per_cm3": [1e+18, 1e+19, 1e+20, 1e+21], "seebeck_coefficient_microvolt_per_K": {"300 K": [-298, -124, -33, null], "600 K": [-388, -200, -65, null], "900 K": [-444, -251, -95, null]}, "seebeck_coefficient_with_scattering_by_density_of_states_microvolt_per_K": {"300 K": [-248, -87, -14, null], "600 K": [-336, -152, -31, null], "900 K": [-387, -197, -50, null]}, "seebeck_coefficient_by_axis_microvolt_per_K": {"a": {"300 K": [-298, -124, -33, null], "600 K": [-388, -200, -65, null], "900 K": [-444, -251, -95, null]}, "c": {"300 K": [-298, -124, -33, null], "600 K": [-389, -200, -65, null], "900 K": [-444, -251, -95, null]}}, "conductivity_over_relaxation_time_1e18_per_ohm_m_s": {"300 K": [0.13, 1.2, 10, null], "600 K": [0.12, 1.2, 9.9, null], "900 K": [0.11, 1.1, 9.6, null]}, "conductivity_over_relaxation_time_by_axis_1e18_per_ohm_m_s": {"a": {"300 K": [0.13, 1.2, 10, null], "600 K": [0.12, 1.2, 10, null], "900 K": [0.11, 1.1, 9.7, null]}, "c": {"300 K": [0.12, 1.2, 9.9, null], "600 K": [0.12, 1.1, 9.7, null], "900 K": [0.11, 1.1, 9.5, null]}}, "fermi_level_above_the_conduction_band_bottom_eV": {"300 K": [-0.02, 0.07, 0.32, null], "600 K": [-0.1, 0.04, 0.31, null], "900 K": [-0.21, -0.01, 0.29, null]}, "conductivity_mass_in_electron_masses": {"300 K": [0.22, 0.23, 0.28, null], "600 K": [0.24, 0.24, 0.28, null], "900 K": [0.25, 0.26, 0.29, null]}, "seebeck_mass_in_electron_masses": {"300 K": [0.22, 0.22, 0.24, null], "600 K": [0.22, 0.22, 0.24, null], "900 K": [0.23, 0.23, 0.24, null]}, "highest_power_factor_over_relaxation_time_1e10_W_per_m_K2_s": {"300 K": 1.9, "600 K": 5.1, "900 K": 9.2}, "doping_at_that_power_factor_per_cm3": {"300 K": 9e+18, "600 K": 3e+19, "900 K": 5e+19}, "seebeck_coefficient_at_that_power_factor_microvolt_per_K": {"300 K": -134, "600 K": -133, "900 K": -136}, "gap_of_these_bands_eV": 2.59}, "ground_state": {"method": "r²SCAN", "program": "dft", "energy_above_hull_meV_per_atom": 25, "magnetic_order": "none"}, "notes_on_the_results": {"notes": ["The bands have a gap of 2.59 eV, against a gap of 2.61 eV without spin–orbit coupling.", "Within 0.3 eV of their bottom, the conduction bands have minima at Γ (one valley).", "A null Seebeck coefficient at one doping is where the Fermi level would lie over 0.5 eV beyond the gap, which wasn't calculated."], "on_the_method": {"known_error": "In our only tests with gaps over 1 eV in r²SCAN, on three oxides and TiCoSb, whose gaps reach 2.2 eV, it fell short of all 14 measured coefficients, typically by a third."}}, "run_times": {"this_property": ["r²SCAN+SOC single point with band energies, 3 runs (8 atoms, 75 k-points): from 12 s (bands at 30 k-points) to 38 s (bands at 100 k-points) on 16 vCPUs, summing to 68 s.", "BoltzTraP2, band interpolation and Boltzmann transport (8 atoms, 14 bands, 193 irreducible k-points): 7 s on 4 vCPUs (AMD EPYC).", "BoltzTraP2, band interpolation and search for valleys (8 atoms, 14 bands, 193 irreducible k-points): 3 s on 4 vCPUs (AMD EPYC).", "Together these used 19 vCPU-minutes."]}}